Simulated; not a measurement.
{"formula": "Mo3Sb7", "space_group": "Im-3m", "property": "relaxed structure and ground state", "method": {"name": "PBE0", "program": "dft", "in_general": "The crystal is relaxed with density functional theory in a plane-wave PAW code, using PBE0, a hybrid functional with a quarter of exact exchange, with spin. DFT starts from a learned potential's guess (PET-MAD or PET-OMat) where that lies near the starting structure, and from the starting structure too where the guess goes far. A few collinear magnetic orders are tried wherever a moment survives, and the relaxation keeps the starting symmetry unless such an order lowers it. All this is at 0 K, for perfectly ordered crystals, without zero-point energy, spin–orbit coupling, a Hubbard U or long-range dispersion forces. Here r²SCAN relaxes each crystal first and searches its magnetic orders. PBE0 then relaxes it again on a coarser k-mesh, and its energy is corrected to the usual mesh by the change that r²SCAN shows between the two. In HSE06, where we tested it, that leaves an error of about 2 meV per atom in an insulator, and up to 20 in a metal. Where both functionals give a crystal no moments and a gap of over 0.15 eV, and r²SCAN shows that the coarser mesh displaces its structure, that is corrected in the same way."}, "notes": ["PBE0 began from r²SCAN's result, and ran on a coarser k-mesh. Its energy is corrected to the usual mesh by the change that r²SCAN shows between the two, which in a metal leaves it uncertain by 5 to 20 meV per atom."], "values": {"volume_Å3_per_atom": 21.71, "density_g_per_cm3": 8.72, "formation_energy_eV_per_atom": -0.053, "band_gap_eV": 0.0, "magnetic_order": "none"}, "structure": {"cell": {"a": 9.541}, "sites": [["Mo", "12e", 0.3417, 0, 0], ["Sb", "12d", 0.25, 0, 0.5], ["Sb", "16f", 0.1598, 0.1598, 0.1598]], "relaxed_in": "PBE0", "starting_structure": "a calculated one from the Alexandria database", "before_relaxation": {"space_group": "Im-3m", "cell": {"a": 9.648}, "sites": [["Mo", "12e", 0.3409, 0, 0], ["Sb", "12d", 0.25, 0, 0.5], ["Sb", "16f", 0.1603, 0.1603, 0.1603]]}}, "notes_on_the_results": {"notes": ["Relaxed Mo₃Sb₇: space group Im-3m, 20 atoms in the primitive cell, 21.71 Å³ per atom, 8.72 g/cm³", "Neighbours: Mo has 8 Sb (4 at 2.77 and 4 at 2.82 Å) and 1 Mo at 3.02 Å. Sb1 has 4 Mo at 2.82 Å and 4 Sb at 3.37 Å. Sb2 has 3 Mo at 2.77 Å and 4 Sb (1 at 2.98 and 3 at 3.05 Å).", "Formation energy: −0.053 eV per atom, from bcc Mo (space group Im-3m) and rhombohedral Sb (space group R-3m).", "Magnetism: no moments. No lower state with moments came from a search in r²SCAN, or from a start with high spins in PBE0.", "r²SCAN had relaxed the crystal to 22.26 Å³ per atom.", "Band gap (PBE0): none, so it is a metal."]}, "run_times": {"this_calculation": ["The learned potential PET-MAD, first guess at the structure, which DFT may not use (20 atoms): 14 s on 4 vCPUs (AMD EPYC).", "r²SCAN single point, 6 runs (20 atoms): from 7 s (3×3×3 k-mesh) to 21 s (3×3×3 k-mesh, spin-polarised) on 4 vCPUs (AMD EPYC), summing to 74 s.", "r²SCAN single point, 8 runs (spin-polarised, light settings): from 6 s (20 atoms, 5×5×5 k-mesh) to 65 s (40 atoms, 54 k-points) on 16 vCPUs, summing to 3.6 min.", "r²SCAN relaxation (20 atoms, 5×5×5 k-mesh, 5 steps): 6 s on 16 vCPUs (AMD EPYC).", "PBE0 single point (20 atoms, 3×3×3 k-mesh): 98 s on 16 vCPUs (AMD EPYC).", "PBE0 single point, 2 runs (20 atoms, 3×3×3 k-mesh, spin-polarised): 2.8 to 4.2 min each on 32 vCPUs.", "PBE0 relaxation (20 atoms, 3×3×3 k-mesh, 6 steps): 6.9 min on 16 vCPUs (AMD EPYC).", "Together these used 7.0 vCPU-hours."]}}